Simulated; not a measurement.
{"formula": "GaRuO4", "space_group": "P2_1/c", "property": "lattice thermal conductivity", "of": {"temperature_K": 600}, "method": {"name": "the phonons' Boltzmann equation with three-phonon, four-phonon and isotope scattering but none by spins, and wave-like tunnelling between branches, on forces from r²SCAN", "program": "The DFT code, phono3py 4.13 and FourPhonon 1.3, with our own scripts for the force constants", "known_error": "In our test of r²SCAN near 300 K on 44 crystals that are bonded in three dimensions, it lay typically 13% above single crystals' measured values and 50% above polycrystals', and one in ten was off by a factor of 2. None of those was a metal or a magnet, or held hydrogen."}, "notes": ["The crystal is taken as perfectly ordered, and any mixing of its elements on one kind of site, as in a solid solution, would usually lower the conductivity, and greatly if their masses differ widely.", "The conductivity is a mean over directions, for the perfect lattice as it is at 0 K, whether or not that survives to this temperature.", "The force constants were fitted to the forces in 58 randomly displaced supercells, with Born charges found by perturbation theory with PBEsol+U, on the crystal as relaxed in that, with a U of 3.5 eV on Ru.", "The forces are those of the antiferromagnetic state that was calculated, at 0 K. Heat that the spins carry is left out, and so is their scattering of phonons. That scattering would lower the lattice's part, above all where the spins are disordered. In our test at 300 K, MnF₂, MnO and MnTe, and NiO and Fe₂O₃ with a U, came out at 0.7 to 1.4 times their measured conductivities, but Cr₂O₃ at 3.4 times.", "The strongest bonds set the cubic forces' share, which says little of a loosely held atom.", "The carriers' medians are weighted by the heat that each mode carries, and that of the free path needn't be the product of the other two. These medians follow whichever modes still carry the heat, so more scattering can raise them.", "Branches are counted from the lowest at each wavevector.", "The phonons' mesh has 729 wavevectors, and a listed mode's share of the heat is that of all its equivalent wavevectors together. The modes nearest Γ also stand for the longer waves that the mesh misses, so their shares, and those of the lowest frequencies, depend on the mesh.", "Tunnelling between branches is in the conductivity, and is left out of the shares of the heat and of the medians.", "The grains' walls are taken to scatter every phonon. The values by axis within one grain have the bulk crystal's tunnelling.", "An element's sites are numbered in the order in which the structure lists them.", "The heat capacity and the diffusivity too are the vibrations' alone.", "Wavevectors q are in the reciprocal axes of the conventional cell.", "The remaining notes are on the crystal's structure and ground state.", "r²SCAN can choose the wrong magnetic order, or give one to a crystal that really has none."], "caution": "The crystal's structure or ground state is in some doubt; see the notes after the results.", "structure": {"cell": {"a": 5.458, "b": 4.537, "c": 5.451, "beta": 113.34}, "sites": [["Ga", "2a", 0, 0, 0], ["Ru", "2d", 0.5, 0, 0.5], ["O", "4e", 0.1587, 0.1931, 0.3536], ["O", "4e", 0.3501, 0.7016, 0.6594]], "relaxed_in": "r²SCAN", "starting_structure": "a calculated one from the Alexandria database"}, "values": {"conductivity_W_per_m_K": 7.8, "conductivity_by_axis_W_per_m_K": {"a": 7.8, "b": 6.9, "c": 7.8}, "principal_conductivities_W_per_m_K": [6.9, 7.2, 9.2], "isotopically_pure_conductivity_W_per_m_K": 7.8, "conductivity_in_100_nm_grains_W_per_m_K": 5.9, "conductivity_by_axis_within_one_100_nm_grain_W_per_m_K": {"a": 5.9, "b": 5.4, "c": 5.9}, "frequency_below_which_heat_is_carried_in_100_nm_grains_cm-1": {"50%": 113, "90%": 273}, "percent_of_heat_by_the_lowest_three_branches_in_100_nm_grains": 62, "lattice_thermal_diffusivity_mm2_per_s": 2.1, "isochoric_heat_capacity_MJ_per_m3_K": 3.68, "heat_carriers": {"median_free_path_nm": 22, "median_speed_km_per_s": 3.9, "median_lifetime_ps": 4.6, "percent_of_heat_capacity_that_carries_half_the_heat": 1.0}, "frequency_below_which_heat_is_carried_cm-1": {"50%": 93, "90%": 236}, "percent_of_heat_by_frequency_cm-1": {"0 to 50": 17, "50 to 100": 37, "100 to 150": 18, "150 to 200": 12, "200 to 250": 7, "250 to 300": 3, "300 to 350": 2, "over 350": 4}, "percent_of_heat_by_branch": {"1": 35, "2": 17, "3": 19, "4": 2, "5": 4, "6": 3, "7 to 36": 19}, "modes_that_carry_the_most_heat": [{"branch": 3, "at": "q = (1/9, 0, 0)", "equivalent_wavevectors": 2, "frequency_cm-1": 60, "speed_km_per_s": 8.2, "lifetime_ps": 20, "percent_of_heat": 3.0}, {"branch": 1, "at": "q = (0, 0, 1/9)", "equivalent_wavevectors": 2, "frequency_cm-1": 31, "speed_km_per_s": 4.2, "lifetime_ps": 56, "percent_of_heat": 2.1}, {"branch": 1, "at": "q = (1/9, 1/9, 0)", "equivalent_wavevectors": 4, "frequency_cm-1": 39, "speed_km_per_s": 4.2, "lifetime_ps": 29, "percent_of_heat": 2.1}, {"branch": 3, "at": "q = (0, 0, 1/9)", "equivalent_wavevectors": 2, "frequency_cm-1": 60, "speed_km_per_s": 8.1, "lifetime_ps": 15, "percent_of_heat": 2.1}, {"branch": 1, "at": "q = (0, 1/9, 0)", "equivalent_wavevectors": 2, "frequency_cm-1": 35, "speed_km_per_s": 4.2, "lifetime_ps": 37, "percent_of_heat": 1.7}, {"branch": 3, "at": "q = (0, 1/9, 1/9)", "equivalent_wavevectors": 4, "frequency_cm-1": 87, "speed_km_per_s": 7.7, "lifetime_ps": 6.1, "percent_of_heat": 1.5}, {"branch": 3, "at": "q = (0, 1/9, 0)", "equivalent_wavevectors": 2, "frequency_cm-1": 52, "speed_km_per_s": 6.3, "lifetime_ps": 14, "percent_of_heat": 1.5}, {"branch": 1, "at": "q = (1/9, 0, −1/9)", "equivalent_wavevectors": 2, "frequency_cm-1": 35, "speed_km_per_s": 4.3, "lifetime_ps": 35, "percent_of_heat": 1.5}], "heat_capacity_weighted_anharmonic_linewidth_percent_of_frequency": 3.7, "cubic_forces_at_classical_thermal_displacements_percent_of_harmonic": 20, "four_phonon_percent_of_heat_carrying_phonons_scattering": 8, "tunnelling_percent_of_conductivity": 9}, "ground_state": {"method": "r²SCAN", "program": "dft", "energy_above_hull_meV_per_atom": 5, "magnetic_order": "antiferromagnetic"}, "notes_on_the_results": {"notes": ["The direction of the lowest principal value lies along b.", "The conductivity would be 8% higher without four-phonon scattering, and 1% higher in the relaxation-time approximation.", "Our own correction for the longest sound waves, which phono3py's mesh samples poorly, gives 11% of the conductivity.", "Tunnelling isn't calculated again for the mean values without four-phonon scattering, with one isotope of each element and in grains, but is held at 0.68 W/(m K).", "By the fitted force constants, the lowest optical mode at Γ is 136 cm⁻¹, with 61% of its kinetic energy on Ga and 34% on Ru; and the lowest mode of the waves that double the cell, at q = (1/2, 0, 0), is 104 cm⁻¹, moving the atoms mostly along c, with 79% of its kinetic energy on Ru and 21% on O (16% on O2).", "A separate calculation of its harmonic spectrum, by frozen waves, found no imaginary mode at its own wavevectors.", "The remaining notes are on the crystal's structure and ground state.", "Without a U, the gap in r²SCAN of a compound with moments on an open d shell can be several times too narrow.", "The ground state leaves out spin–orbit coupling, which is strong on Ru, and can change or remove the moments, and with them the order and any gap."]}, "run_times": {"this_property": ["Drawing of randomly displaced supercells: 2 s on 4 vCPUs (AMD EPYC).", "r²SCAN single point, 62 runs (spin-polarised): from 81 s (72 atoms, 36 k-points) to 5.4 min (120 atoms, 36 k-points) on 16 vCPUs (AMD EPYC), summing to 2.9 h.", "PBEsol+U single point (24 atoms, 50 k-points, spin-polarised): 19 s on 4 vCPUs (AMD EPYC).", "PBEsol+U single point, 2 runs (24 atoms, spin-polarised): 13 s (144 k-points) and 18 s (192 k-points) on 16 vCPUs (AMD EPYC).", "PBEsol+U relaxation (24 atoms, 80 k-points, spin-polarised, 5 steps): 18 s on 16 vCPUs (AMD EPYC).", "PBEsol+U single point with band energies, 3 runs (24 atoms, 144 k-points, spin-polarised): from 15 s (bands at 15 k-points) to 29 s (bands at 155 k-points) on 16 vCPUs (AMD EPYC), summing to 69 s.", "PBEsol+U DFPT permittivity and Born charges with their ground state (24 atoms, 144 k-points, 1,728-point k-mesh for the field's response in a reduced basis, spin-polarised): 18 min on 32 vCPUs (Intel Xeon).", "phono3py and FourPhonon, phonon Boltzmann transport with three-phonon scattering and randomly sampled four-phonon processes, after a fit of force constants to given forces (12 atoms, 729 three-phonon q-points): 5.3 min on 16 vCPUs (AMD EPYC).", "Together these used 58 vCPU-hours."]}}